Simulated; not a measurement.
{"formula": "K4Mn3F12", "space_group": "I4_1/amd", "property": "effective masses", "method": {"name": "r²SCAN+U without spin–orbit coupling or phonons, as the bare bands' conductivity masses, averaged over each edge's carriers at 300 K", "program": "The DFT code and BoltzTraP2 26.3.1"}, "notes": ["A carrier's mass is the harmonic mean over directions.", "The distance to the next band is the least at one k-point, among the states within 0.1 eV of the edge.", "The moments are held in their order, which a real crystal may have lost at 300 K. Another order, even of nearly the same energy, can halve or double a heavy mass.", "Values are capped at 50 mₑ. A heavier mass is only rough, and the interpolation's noise can make it far too light.", "These masses can depend strongly on the U, and with the same U two codes differed by a quarter in one of our tests. Real carriers in such a crystal may hop as small polarons, which are left out.", "Coordinates of k are in the reciprocal axes of the conventional cell.", "The remaining notes are on the crystal's structure and ground state.", "In our tests on five chlorides and bromides, the gap in r²SCAN with a U was up to 1.5 eV too narrow. We have tested no fluoride, whose gap may be several eV too narrow.", "r²SCAN+U can choose the wrong magnetic order, or give one to a crystal that really has none."], "caution": "Some of these results are doubtful; see the notes after them.", "structure": {"origin_choice": 2, "cell": {"a": 8.356, "c": 16.31}, "sites": [["K", "16f", 0.2756, 0, 0], ["Mn", "4a", 0, 0.75, 0.125], ["Mn", "8e", 0, 0.25, 0.1205], ["F", "8e", 0, 0.25, 0.0035], ["F", "8e", 0, 0.25, 0.2346], ["F", "16h", 0, 0.0025, 0.8789], ["F", "16h", 0, 0.0299, 0.6305]], "relaxed_in": "r²SCAN+U (U = 1.7 eV on Mn)", "starting_structure": "a measured one from the Crystallography Open Database"}, "values": {"electron_mass_mₑ": 12, "electron_masses_by_direction_mₑ": {"in the ab plane": 15, "along c": 9.1}, "electron_density_of_states_mass_mₑ": 7.3, "effective_density_of_conduction_states_at_300_K_per_cm3": 4.9e+20, "conduction_bottom_at": "zone-boundary point k = (0, 0, 1)", "distance_to_the_next_conduction_band_of_its_spin_eV": 0.02, "hole_mass_mₑ": 2.9, "hole_masses_by_direction_mₑ": {"in the ab plane": 1.9, "along c": "over 50"}, "hole_density_of_states_mass_mₑ": 4.3, "effective_density_of_valence_states_at_300_K_per_cm3": 2.2e+20, "valence_top_at": "zone-boundary point k = (0.5, 0.5, 0)", "distance_to_the_next_valence_band_of_its_spin_eV": 0.2}, "ground_state": {"method": "r²SCAN+U", "program": "dft", "energy_above_hull_meV_per_atom": 0, "magnetic_order": "antiferromagnetic"}, "notes_on_the_results": {"notes": ["Holes, whose edge lies at the zone-boundary point k = (0.5, 0.5, 0): 1.92 mₑ in the ab plane and over 100000 along c, with a harmonic mean of 2.89. Their density-of-states mass, with all bands and valleys, is 4.31 mₑ. At the edge's own wavevector, the next band of its spin lies 0.27 eV lower. Among the states within 0.1 eV of the edge, that vertical distance falls to about 0.20 eV.", "The gap of these bands, 1.56 eV, is well under HSE06's, 2.93, but HSE06 can overstate the gaps of such compounds, so either may be the nearer."], "on_the_method": {"known_error": "We have no test on magnets or on bands as narrow as its electrons', whose masses depend strongly on the functional and the U, and whose real carriers often hop as small polarons."}}, "run_times": {"this_property": ["r²SCAN+U single point with band energies, 6 runs (38 atoms, 75 k-points, spin-polarised): from 36 s (bands at 1 k-point) to 7.2 min (bands at 320 k-points) on 16 vCPUs (AMD EPYC), summing to 19 min.", "BoltzTraP2, band interpolation and Boltzmann transport (38 atoms, 8 bands, 93 irreducible k-points): 7 s on 4 vCPUs (Intel Xeon).", "Together these used 5.1 vCPU-hours."]}}